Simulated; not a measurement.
{"property": "XPS core-level shifts at a defect", "host": "α-Al₂O₃", "formula": "Al2O3", "space_group": "R-3c", "defect": "Hf on a site of Al next to Zr on a site of Al", "symbol": "Hf_Al–Zr_Al(-2)", "charge": -2, "series": ["Core-level shifts of Hf in α-Al₂O₃", "Core-level shifts of Zr in α-Al₂O₃", "Core-level shifts of the host's atoms around a guest on a site of Al next to Zr on a site of Al in α-Al₂O₃"], "method": "Every value is calculated by DFT, and not measured, in the plane-wave PAW program VASP 6.6.1. The cell has 190 sites, on a lattice from r²SCAN in our DFT code, with one mean-value k-point, a cutoff of 410 eV and the PAW files Al_GW, Hf_sv_GW, O and Zr_sv. The start is the lowest state of this charge in an earlier search of many sites, shapes and spins, in r²SCAN and HSE06. Its relaxation is in the meta-GGA r²SCAN, as a closed shell. That state's bonds, charges and core levels are used to choose at most three atoms, within 5.5 Å of the defect. On that structure, r²SCAN, the screened hybrid HSE06 and the GGA PBEsol give each one's binding energy as the difference of two total energies (ΔSCF), without and with a whole core hole. Its electron leaves the cell, the valence electrons relax, and the atoms and the other core electrons are held. The hole has no spin, and there is no spin–orbit coupling. Such an energy holds a constant of the PAW file, so only its shift is given, from a reference in the same supercell. Our own code aligns each cell with the perfect one by its far atoms' core levels, and takes out the potential of a charged defect's images, as Kumagai and Oba's point charges (Phys. Rev. B 89, 195205) in the crystal's calculated static permittivity. Bader charges are from critic2, with the smooth valence density summed in the whole density's basins, so they can differ from all-electron ones. The warm-ups start from neutral atoms' density, which in a charged cell draws a harmless warning from VASP's mixer (BRMIX).", "definitions": "A positive shift is to a higher binding energy. It's that between two peaks of one sample, with one Fermi level, in the limit of few defects. A defect that moves the Fermi level also moves all the peaks together, which isn't counted. A charged defect's own potential is counted, with no screening by free carriers or by a nearby defect of the other sign. The initial-state part is from the Kohn–Sham core level in the ground state, and the screening part is the rest, which is negative where the electrons screen the hole better than at the reference. The final state is the one that an SCF with a closed shell reached, and there are no satellites, widths or intensities. Few atoms lie beside a dilute defect, so a shift doesn't show that its peak could be seen. A small v is a vacancy.", "lab_check": "This method missed its lab check, whose mark was a mean miss of 25%. On 36 shifts of a host's atom with one or two known bonds changed, r²SCAN's mean miss was 0.63 eV, or 56% of the measured shifts' mean size (59% in HSE06 and 52% in PBEsol). Of the 34 that were measured at 0.3 eV or more, it gave 33 the right sign and 1 almost no shift, but it gave the smaller shift of Si–H in silicon the wrong sign. All are lines of O, C, Si, Ge or As, so no metal's line was checked, and none was measured at a lone defect in a bulk crystal. They are of the same bond at a surface, at an interface or in a film, where its strain, screening and charge differ. Our shift was too large in 13 of the 14 where our defect was charged (mostly O–H), and too small in 15 of the 22 where it was neutral. On 6 shifts between two forms of a guest, mostly in heavily doped or implanted samples, r²SCAN's mean miss was 2.55 eV (89%), with every sign right. Most of that miss is from two shifts in SiO₂ between forms of opposite charge, which it made about 2.5 times too large.", "known_error": "In our tests in r²SCAN, a cell about twice as large moved 35 shifts at 16 charged defects by a mean 0.02 eV (1.5% of their mean size) and at most 0.08, and 12 shifts at 6 neutral ones by a mean 0.04 eV (6%) and at most 0.15, at a deep defect in silicon. A cutoff of 600 eV with harder PAW files for the light elements moved 20 shifts by a mean 0.01 eV (0.7%). Like atoms' core levels in the perfect cells differ by up to 0.04 eV, and mostly by under 0.01, so a shift of under 0.1 eV means little. Searching 61 defects again, with three times the random moves, found a lower state at 7 of their 183 stable charges (4%).", "notes": ["In our tests on a few gas molecules, this PAW file for Hf, with its frozen core, made Hf 4f shifts from the HfO₂ molecule's line about 0.3 eV (19%) larger than all-electron ΔSCF's in PySCF."], "lines": [{"line": "Hf 4f", "atom": "Hf1", "which": "the defect's own Hf", "neighbours_in_r²SCAN": "6 O at 2.08 to 2.24 Å and 1 Zr at 2.52 Å", "Bader_charge_in_r²SCAN_e": 1.48, "against": "the line of Hf_Al(+1) in the same crystal", "shift_eV": {"r²SCAN": -5.6, "HSE06": -5.69, "PBEsol": -5.15}, "agreement_between_methods": "The three methods agree on the sign. They span 0.54 eV, or 10% of their mean size.", "parts_in_r²SCAN_eV": {"initial_state": -4.78, "screening": -0.82}, "alignment_and_images_included_in_r²SCAN_eV": -0.93, "reference_sites_in_r²SCAN": [{"neighbours": "6 O at 1.97 to 2.12 Å", "Bader_charge_e": 2.6}]}, {"line": "Zr 3d", "atom": "Zr2", "which": "the defect's own Zr", "neighbours_in_r²SCAN": "6 O at 2.13 to 2.26 Å, 1 Hf at 2.52 Å and 1 Al at 2.70 Å", "Bader_charge_in_r²SCAN_e": 1.55, "against": "the line of Zr_Al(+1) in the same crystal", "shift_eV": {"r²SCAN": -6.51, "HSE06": -6.82, "PBEsol": -6.01}, "agreement_between_methods": "The three methods agree on the sign. They span 0.81 eV, or 13% of their mean size.", "parts_in_r²SCAN_eV": {"initial_state": -5.62, "screening": -0.89}, "alignment_and_images_included_in_r²SCAN_eV": -0.95, "reference_sites_in_r²SCAN": [{"neighbours": "6 O at 1.98 to 2.15 Å", "Bader_charge_e": 2.63}]}, {"line": "O 1s", "atom": "O5", "which": "the O whose bonds the defect changes most, or one of several such, which is on or near a site of its own, 2.1 Å from the nearest part of the defect", "neighbours_in_r²SCAN": "2 Al at 1.73 to 1.78 Å, 1 Hf at 2.11 Å and 1 Zr at 2.13 Å", "Bader_charge_in_r²SCAN_e": -1.56, "against": "the line of O in the perfect crystal", "shift_eV": {"r²SCAN": -1.88, "HSE06": -1.82, "PBEsol": -1.74}, "agreement_between_methods": "The three methods agree on the sign. They span 0.14 eV, or 8% of their mean size.", "parts_in_r²SCAN_eV": {"initial_state": -1.66, "screening": -0.22}, "alignment_and_images_included_in_r²SCAN_eV": -0.5, "reference_sites_in_r²SCAN": [{"neighbours": "4 Al at 1.86 to 1.97 Å", "Bader_charge_e": -1.67}]}], "structure_in_r²SCAN": {"shape": "One Hf lies on a 6-fold site of Al, with 6 O at 2.08 to 2.24 Å and 1 Zr at 2.52 Å. One Zr lies on a 6-fold site of Al, with 6 O at 2.13 to 2.26 Å, 1 Hf at 2.52 Å and 1 Al at 2.70 Å. Those two atoms are 2.52 Å apart.", "largest_force_eV_per_Å": 0.03, "triplet_above_the_closed_shell_at_this_structure_and_k_point_eV": 0.64, "nearest_and_most_shifted_atoms": {"columns": "atom, x, y and z (Å from the defect's middle), Bader charge (e), and initial-state shift (eV; Al 2p, Hf 4f, O 1s and Zr 3d) from its own site in the perfect crystal, or for one of the defect's own atoms from its reference", "rows": ["Hf1 -0.011 -1.243 0.198 +1.48 -4.78", "Zr2 0.011 1.243 -0.197 +1.55 -5.62", "O3 1.815 -1.680 1.094 -1.64 -1.15", "O4 -1.013 0.179 1.357 -1.55 -1.62", "O5 0.759 -0.268 -1.502 -1.56 -1.66", "O6 -1.925 1.443 -1.136 -1.63 -1.02", "O7 1.508 1.735 1.292 -1.64 -1.43", "O8 -1.631 -1.472 -1.232 -1.62 -0.93", "O9 1.008 2.890 -1.219 -1.64 -1.28", "O10 -1.135 -2.874 1.114 -1.63 -1.07", "O11 0.734 -2.778 -1.250 -1.63 -1.12", "O12 -0.939 2.723 1.216 -1.64 -1.17", "Al13 -0.205 1.407 2.485 +2.50 -0.81", "Al14 -0.023 -1.459 -2.577 +2.50 -0.94", "Al15 2.092 0.054 1.605 +2.41 -1.04", "Al16 2.344 2.855 0.186 +2.50 -0.90", "O17 3.052 -1.346 3.277 -1.66 -1.22"]}, "references": {"Hf_Al(+1)": "One Hf lies on a 6-fold site of Al, with 6 O at 1.97 to 2.12 Å.", "Zr_Al(+1)": "One Zr lies on a 6-fold site of Al, with 6 O at 1.98 to 2.15 Å."}, "primitive_cell_Å": ["-4.7596 0.0000 0.0000", "2.3798 -4.1219 0.0000", "-2.3798 1.3740 4.3321"], "supercell_matrix": [[-2, -3, -1], [0, 2, -1], [3, 0, -1]], "nearest_image_Å": 12.7}, "run_times": ["r²SCAN relaxation in VASP, with core levels and a triplet's single point, 3 runs (190 atoms): 558 to 845 s each on 16 vCPUs (AMD EPYC).", "r²SCAN relaxation of the perfect cell in VASP, with core levels and Bader charges (190 atoms): 284 s on 16 vCPUs (AMD EPYC).", "r²SCAN single point in VASP, and its Bader charges in critic2, 4 runs (190 atoms): 149 to 267 s each on 16 vCPUs (AMD EPYC, Intel Xeon).", "r²SCAN single points without a core hole and with each, in VASP, from a semilocal warm-up, 4 runs (190 atoms): 305 to 834 s each on 16 vCPUs (AMD EPYC, Intel Xeon).", "HSE06 single point without a core hole, in VASP, from a semilocal warm-up, 4 runs (190 atoms): 919 to 1,500 s each on 16 vCPUs (AMD EPYC, Intel Xeon).", "HSE06 single point with a core hole, in VASP, from a semilocal warm-up, 6 runs (190 atoms): 879 to 1,586 s each on 16 vCPUs (AMD EPYC, Intel Xeon).", "PBEsol single points without a core hole and with each, in VASP, from a semilocal warm-up, 4 runs (190 atoms): 247 to 309 s each on 16 vCPUs (AMD EPYC, Intel Xeon).", "PBEsol single point without a core hole, in VASP, from a semilocal warm-up (190 atoms): 63 s on 16 vCPUs (Intel Xeon)."]}